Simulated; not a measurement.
{"formula": "Ba5Sb4", "space_group": "Cmce", "property": "point defect", "of": {"defect": "O on Sb's site", "site": ["Sb", "8d", 0.1987, 0, 0]}, "method": {"name": "r²SCAN+rVV10 supercell at one k-point, searched from several starting structures in PBEsol, corrected for its size, and set against HSE06's band edges", "program": "VASP 6.6.1, with our DFT code for the band edges and the permittivity, and pydefect 0.10.1 for the correction"}, "notes": ["Charges from +1 to −1 were calculated, in a supercell of 54 atoms whose images lie 12.8 Å apart. There, at one mean-value k-point, away from Γ, VASP relaxed twelve defect structures with PBEsol, and then, with r²SCAN+rVV10, the best at each charge that the defect held. A relaxation stops, often at its first step in the second functional, once it is predicted to gain under 4 meV more in the first or 8 meV in the second, and that gain is counted. One that runs out of steps may have up to 50 meV left. The size correction (after Kumagai and Oba) uses a static permittivity of 18 to 20 by axis. Of two sites it is on the one that is lowest at a charge of +1, by 0.54 eV in PBEsol. Its other charges were started only there, and on another site its levels may differ.", "O₂ is taken as no richer than at 1000 K and 1 bar, and all else is at 0 K."], "caution": "Some of these results are doubtful; see the notes after them.", "values": {"host_band_gap_eV": 0.73, "stable_charges": [1, 0, -1], "transition_levels": [{"charges": "+1/0", "above_valence_band_eV": 0.34, "below_conduction_band_eV": 0.39}, {"charges": "0/-1", "above_valence_band_eV": 0.44, "below_conduction_band_eV": 0.28}], "formation_energy_with_fermi_level_at_valence_band_top_eV": {"+1": 1.48, "0": 1.82, "-1": 2.26}, "formation_energy_with_fermi_level_in_mid_gap_eV": 1.82, "growth_for_these_energies": {"favours_the_defect": "most", "chemical_potentials_from_elements_at_0_K_eV": {"O": -3.82, "Sb": -0.52}, "in_equilibrium_with": ["solid Ba₃Sb₂O from the Materials Project", "solid Ba₄Sb₂O from the Materials Project"]}, "unpaired_electrons": {"+1": 0, "0": 1, "-1": 0}}, "structure": {"cell": {"a": 17.788, "b": 9.055, "c": 9.102}, "sites": [["Ba", "4a", 0, 0, 0], ["Ba", "16g", 0.1462, 0.1697, 0.3342], ["Sb", "8d", 0.1987, 0, 0], ["Sb", "8f", 0, 0.1129, 0.6127]], "relaxed_in": "r²SCAN+rVV10", "starting_structure": "a measured one from the Crystallography Open Database"}, "ground_state": {"method": "r²SCAN+rVV10", "program": "our DFT code", "energy_above_hull_meV_per_atom": 0, "magnetic_order": "none"}, "notes_on_the_results": {"notes": ["Aligned by the mean electrostatic potential, HSE06's valence-band top lies 0.17 eV below r²SCAN+rVV10's, and its conduction-band bottom 0.14 eV above r²SCAN+rVV10's, whose gap is 0.42 eV with the supercell's settings. These values leave out spin–orbit coupling, which narrows the ground state's gap by 0.02 eV. Unless it is said below, a deep level stays put while those edges move, so its depth changes by that edge's shift.", "At a charge of +1, it has 4 Ba at 2.52 to 2.97 Å, where Sb had 7 Ba at 3.48 to 3.54 Å (of which 3 Ba are now 3.85 to 5.01 Å away), and lies 1.2 Å off the site. At a charge of 0, with one unpaired electron and 53% of the atoms' spin on two Sb, it has 4 Ba at 2.51 to 3.32 Å, where Sb had 7 Ba at 3.48 to 3.54 Å (of which 3 Ba are now 3.91 to 5.04 Å away), and lies 1.3 Å off the site. At a charge of −1, it has 4 Ba at 2.53 to 3.09 Å, where Sb had 7 Ba at 3.48 to 3.54 Å (of which 3 Ba are now 4.06 to 5.04 Å away), and lies 1.3 Å off the site.", "At a charge of +1 the defect can capture an electron from the conduction-band bottom, which frees 0.39 eV. Its luminescence isn't settled, since with the atoms held the charge of 0 didn't stay on the defect, so these numbers are only for information. The atoms then move, by 4.9 amu^½ Å in mass-weighted distance, and give 0.23 eV to phonons, so the emission peaks at 0.16 eV. Of that relaxation, 0.05 eV is the correction for the cell's size, mostly for the ions' polarisation beyond it. The motion and its forces are only those within the cell. By the forces that set off that motion, the phonons' mean energy is 12 meV, and so the Huang–Rhys factor is 18. That makes the band 0.12 eV wide at half its height in the cold, and 0.26 eV at 300 K. The two states' parabolas cross 0.03 eV up, which is the classical barrier to capture without light. Any error in HSE06's gap passes into these energies.", "By this method, the last electron at a charge of −1 is bound hardly more deeply, if at all, than one that traps itself in the perfect crystal, which gains at least 0.19 eV with its self-interaction avoided. So it may belong or pass to the host, and that charge may not be stable. The charge 0 is stable by only 0.05 eV, which is within this method's error, so it may not be stable at all. Only the nearest neighbours are listed, so longer bonds may be left out.", "The remaining notes are on the crystal's structure and ground state.", "In r²SCAN+rVV10, a gap as narrow as this crystal's is often half the real one, or less."], "on_the_method": {"known_error": "Twenty donors' levels were 0.15 eV from measured ones on average, but the seven deeper than 0.1 eV were 0.4 off and the worst 1.4; formation energies were 0.5 eV off for Schottky and Frenkel pairs, nearly all in halides, and a like calculation of neutral oxygen vacancies was 0.8 eV off."}}, "run_times": {"this_property": ["Our DFT code, r²SCAN single point, 2 runs (18 atoms): 23 s (3×3×3 k-mesh) and 34 s (72 k-points) on 4 vCPUs (Intel Xeon).", "Our DFT code, r²SCAN single point with band energies, 2 runs (18 atoms, 36 k-points): 17 s (bands at 52 k-points) and 17 s (bands at 46 k-points) on 16 vCPUs (AMD EPYC).", "Our DFT code, r²SCAN single point with band energies, 2 runs (18 atoms, 36 k-points): 26 s (bands at 7 k-points) and 2.1 min (bands at 33 k-points) on 4 vCPUs (Intel Xeon).", "Our DFT code, HSE06 single point with band energies (18 atoms, 3×3×3 k-mesh, bands at 5 k-points): 6.2 min on 32 vCPUs (AMD EPYC).", "Our DFT code, r²SCAN single point with band energies (18 atoms, 36 k-points, bands at 4 k-points): 33 s on 4 vCPUs (AMD EPYC).", "Our DFT code, r²SCAN DFPT Γ-point phonons, permittivity and Born charges with their ground state (18 atoms, 36 k-points, further k-points of its own for the field's response): 2.6 min on 16 vCPUs (AMD EPYC).", "pydefect, finite-size charge corrections, 20 runs: 2 to 4 s each on 4 vCPUs (AMD EPYC), summing to 48 s.", "Its runs, timed or not, include those on the perfect crystal, and any on an element, but not those behind its hull of competing phases."]}}